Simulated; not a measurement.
{"formula": "CsDyZnTe3", "space_group": "Cmcm", "property": "electronic permittivity and Born charges", "method": {"name": "HSE06 perturbation theory, with the ions held, on the structure from r²SCAN+rVV10", "program": "our DFT code", "known_error": "In our tests of HSE06 on 19 crystals without moments, the electronic permittivity was typically 2% from the measured one, and at worst 35% too low, but no tested crystal had 4f in the core."}, "notes": ["The indices and the reflectance, at normal incidence, hold well below the gap and above the vibrations, and the polarisability is by Clausius and Mossotti's relation. A single permittivity is a mean over directions, and the single index and the reflectance follow from the mean electronic permittivity. The principal indices are listed lowest first, and the birefringence is their spread.", "Tensors have x along a and y in the plane of a and b, and a Born tensor is that of the atom at its site's listed position, with a row for each direction of the field. An element's sites are numbered in the structure's order.", "The structure's stability wasn't tested in HSE06.", "The values leave out spin–orbit coupling.", "The remaining notes are on the crystal's structure and ground state.", "Dy is calculated as trivalent, with its 4f electrons held in the core, so their moment and levels are left out. Its PAW file is pslibrary's, regenerated with an added f projector that was set by agreement with VASP.", "The gap in r²SCAN+rVV10 is typically 20 to 30% too narrow, by our tests.", "With spin–orbit coupling a gap in r²SCAN+rVV10 is usually too narrow, so it needn't be nearer the real one than the gap without.", "The ground state's values with spin–orbit coupling are our DFT code's without it, plus the changes that VASP finds in r²SCAN, since our DFT code can't add it with our PAW files that hold 4f electrons in the core."], "caution": "Some of these results are doubtful; see the notes after them.", "values": {"electronic_permittivity": 5.93, "refractive_index": 2.44, "principal_refractive_indices": [2.174, 2.549, 2.563], "birefringence": 0.388, "reflectance_below_the_gap": 0.175, "electronic_polarisability_Å3_per_formula_unit": 31.5, "electronic_permittivity_tensor": [[6.5, 0, 0], [0, 4.73, 0], [0, 0, 6.57]], "born_charges_e": [{"site": "Cs", "mean": 1.46, "tensor": [[1.12, 0, 0], [0, 1.96, 0], [0, 0, 1.3]]}, {"site": "Dy", "mean": 3.54, "tensor": [[4.41, 0, 0], [0, 1.65, 0.42], [0, 0.47, 4.56]]}, {"site": "Zn", "mean": 1.56, "tensor": [[2.0, 0, 0], [0, 0.77, 0], [0, 0, 1.92]]}, {"site": "Te1", "mean": -2.24, "tensor": [[-2.29, 0, 0], [0, -1.17, 0], [0, 0, -3.25]]}, {"site": "Te2", "mean": -2.16, "tensor": [[-2.62, 0, 0], [0, -1.6, 0.07], [0, 0.12, -2.26]]}]}, "structure": {"cell": {"a": 4.376, "b": 16.74, "c": 11.604}, "sites": [["Cs", "4c", 0, 0.2556, 0.25], ["Dy", "4a", 0, 0, 0], ["Zn", "4c", 0, 0.5402, 0.25], ["Te", "4c", 0, 0.9419, 0.25], ["Te", "8f", 0, 0.377, 0.557]], "relaxed_in": "r²SCAN+rVV10", "starting_structure": "a measured one from the Crystallography Open Database"}, "ground_state": {"method": "r²SCAN+rVV10", "program": "our DFT code", "energy_above_hull_meV_per_atom": 0, "magnetic_order_without_4f_moments": "none"}, "notes_on_the_results": {"notes": ["The field's k-mesh was a little too coarse. So HSE06's response is corrected by two thirds of the change that r²SCAN shows from that mesh to a converged one, since HSE06's electronic permittivity changed by about that share in our tests. Uncorrected, the mean electronic permittivity is 5.89.", "The remaining notes are on the crystal's structure and ground state.", "The ground state's band edges weren't searched for again with spin–orbit coupling, so its gap with that may be too wide."]}, "run_times": {"this_property": ["Our DFT code, HSE06 single point (12 atoms, 12 k-points): 76 s on 16 vCPUs (AMD EPYC).", "Our DFT code, HSE06 DFPT permittivity and Born charges with their ground state, 2 runs (12 atoms): 8.8 min (12 k-points) and 5.5 h (60 k-points) on 32 vCPUs (AMD EPYC).", "Our DFT code, r²SCAN DFPT permittivity and Born charges with their ground state (12 atoms, 12 k-points): 5.0 min on 4 vCPUs (AMD EPYC).", "Our DFT code, r²SCAN DFPT permittivity and Born charges with their ground state, 2 runs (12 atoms): 3.2 min (60 k-points) and 4.0 min (48 k-points, 768-point k-mesh for the field's response in a reduced basis) on 16 vCPUs (AMD EPYC).", "Together these used 183 vCPU-hours."]}}